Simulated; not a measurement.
{"formula": "ZnBeSe2", "space_group": "Cm", "property": "Bader charges", "method": {"name": "r²SCAN, with Bader's analysis of the density", "program": "our DFT code", "known_error": "In our tests on over 100 crystals, our DFT code's and VASP's mean charges of an element differed by 0.01 e in the median, and by about 0.3 e at most, in perchlorates, where our DFT code's match a calculation with all the electrons."}, "notes": ["Sites are numbered by element in the order of the structure's list, and are given only where an element's atoms differ by 0.05 e or more.", "A Bader charge is not an oxidation state: in a salt it's usually smaller, and in an alloy it also counts how the atoms share the space.", "Our own script averages the atoms' charges, and gives any maximum of the density on a bond between two like atoms of a non-metal or metalloid to those atoms.", "The remaining notes are on the crystal's structure and ground state.", "The gap in r²SCAN is typically 20 to 30% too narrow, by our tests."], "values": {"mean_charges_e": {"Zn": 0.82, "Be": 1.64, "Se": -1.23}, "charges_of_unlike_sites_e": {"Se1": -1.23, "Se2": -1.42, "Se3": -1.23, "Se4": -1.04}, "mean_basin_volumes_Å3": {"Zn": 14.0, "Be": 2.5, "Se": 31.6}}, "structure": {"cell": {"a": 14.188, "b": 3.81, "c": 6.641, "beta": 117.47}, "sites": [["Zn", "2a", 0, 0, 0], ["Zn", "2a", 0.2423, 0, 0.9102], ["Be", "2a", 0.4933, 0, 0.4895], ["Be", "2a", 0.7495, 0, 0.4188], ["Se", "2a", 0.0499, 0, 0.6962], ["Se", "2a", 0.3108, 0, 0.3231], ["Se", "2a", 0.5685, 0, 0.2525], ["Se", "2a", 0.8082, 0, 0.7921]], "relaxed_in": "r²SCAN", "starting_structure": "a calculated one from the Alexandria database"}, "ground_state": {"method": "r²SCAN", "program": "our DFT code", "energy_above_hull_meV_per_atom": 36, "magnetic_order": "none"}, "run_times": {"this_property": ["Our DFT code, r²SCAN single point with Bader charges (8 atoms, 240 k-points): 27 s on 4 vCPUs (AMD EPYC)."]}}